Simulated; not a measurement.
{"formula": "Sr2PtAs2", "space_group": "C2/m", "property": "Bader charges", "method": {"name": "r²SCAN+rVV10, with Bader's analysis of the density", "program": "our DFT code", "known_error": "In our tests on over 100 crystals, our DFT code's and VASP's mean charges of an element differed by 0.01 e in the median, and by about 0.3 e at most, in perchlorates, where our DFT code's match a calculation with all the electrons."}, "notes": ["Sites are numbered by element in the order of the structure's list, and are given only where an element's atoms differ by 0.05 e or more.", "A Bader charge is not an oxidation state: in a salt it's usually smaller, and in an alloy it also counts how the atoms share the space.", "Our own script averages the atoms' charges, and gives any maximum of the density on a bond between two like atoms of a non-metal or metalloid to those atoms.", "Electrons between the atoms, as in an electride, count as an atom's unless the density has a maximum there.", "The values leave out spin–orbit coupling."], "structure": {"cell": {"a": 11.553, "b": 4.211, "c": 11.179, "beta": 110.49}, "sites": [["Sr", "4i", 0.0831, 0, 0.3991], ["Sr", "4i", 0.3046, 0, 0.8574], ["Pt", "4i", 0.4265, 0, 0.1827], ["As", "4i", 0.0465, 0, 0.914], ["As", "4i", 0.3405, 0, 0.3571]], "relaxed_in": "r²SCAN+rVV10", "starting_structure": "a calculated one from the Alexandria database"}, "values": {"mean_charges_e": {"Sr": 1.42, "Pt": -0.98, "As": -0.93}, "charges_of_unlike_sites_e": {"As1": -0.49, "As2": -1.37}, "mean_basin_volumes_Å3": {"Sr": 19.4, "Pt": 27.7, "As": 30.4}}, "ground_state": {"method": "r²SCAN+rVV10", "program": "our DFT code", "energy_above_hull_meV_per_atom": 44, "magnetic_order": "none"}, "run_times": {"this_property": ["Our DFT code, r²SCAN+rVV10 single point with Bader charges (10 atoms, 400 k-points): 24 s on 16 vCPUs (AMD EPYC)."]}}